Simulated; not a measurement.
{"formula": "Ca2IBr3", "space_group": "P-3m1", "property": "Bader charges", "method": {"name": "r²SCAN+rVV10, with Bader's analysis of the density", "program": "our DFT code", "known_error": "In our tests on over 100 crystals, our DFT code's and VASP's mean charges of an element differed by 0.01 e in the median, and by about 0.3 e at most, in perchlorates, where our DFT code's match a calculation with all the electrons."}, "notes": ["A Bader charge is not an oxidation state: in a salt it's usually smaller, and in an alloy it also counts how the atoms share the space.", "Our own script averages the atoms' charges, and gives any maximum of the density on a bond between two like atoms of a non-metal or metalloid to those atoms.", "The values leave out spin–orbit coupling.", "The remaining notes are on the crystal's structure and ground state.", "The gap of a halide in r²SCAN+rVV10 is typically 25 to 35% too narrow, by our tests.", "With spin–orbit coupling a gap in r²SCAN+rVV10 is usually too narrow, so it needn't be nearer the real one than the gap without."], "structure": {"cell": {"a": 8.55, "c": 6.557}, "sites": [["Ca", "1a", 0, 0, 0], ["Ca", "3e", 0.5, 0, 0], ["I", "2d", "1/3", "2/3", 0.2861], ["Br", "6i", 0.1668, 0.8332, 0.7667]], "relaxed_in": "r²SCAN+rVV10", "starting_structure": "a calculated one from the Alexandria database"}, "values": {"mean_charges_e": {"Ca": 1.55, "I": -0.74, "Br": -0.79}, "mean_basin_volumes_Å3": {"Ca": 13.9, "I": 51.7, "Br": 42.0}}, "ground_state": {"method": "r²SCAN+rVV10", "program": "our DFT code", "energy_above_hull_meV_per_atom": 7, "magnetic_order": "none"}, "run_times": {"this_property": ["Our DFT code, r²SCAN+rVV10 single point with Bader charges (12 atoms, 150 k-points): 64 s on 4 vCPUs (Intel Xeon)."]}}